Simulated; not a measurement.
{"formula": "Ca2ZnGe2", "space_group": "C2/m", "property": "Bader charges", "method": {"name": "r²SCAN, with Bader's analysis of the density", "program": "our DFT code", "known_error": "In our tests on over 100 crystals, our DFT code's and VASP's mean charges of an element differed by 0.01 e in the median, and by about 0.3 e at most, in perchlorates, where our DFT code's match a calculation with all the electrons."}, "notes": ["Sites are numbered by element in the order of the structure's list, and are given only where an element's atoms differ by 0.05 e or more.", "A Bader charge is not an oxidation state: in a salt it's usually smaller, and in an alloy it also counts how the atoms share the space.", "Our own script averages the atoms' charges, and gives any maximum of the density on a bond between two like atoms of a non-metal or metalloid to those atoms.", "Electrons between the atoms, as in an electride, count as an atom's unless the density has a maximum there."], "values": {"mean_charges_e": {"Ca": 1.35, "Zn": -0.13, "Ge": -1.29}, "charges_of_unlike_sites_e": {"Ge1": -1.03, "Ge2": -1.54}, "mean_basin_volumes_Å3": {"Ca": 14.8, "Zn": 19.1, "Ge": 30.9}}, "structure": {"cell": {"a": 10.642, "b": 4.497, "c": 10.55, "beta": 118.88}, "sites": [["Ca", "4i", 0.0106, 0, 0.3294], ["Ca", "4i", 0.1836, 0, 0.1033], ["Zn", "4i", 0.2797, 0, 0.6472], ["Ge", "4i", 0.3614, 0, 0.4423], ["Ge", "4i", 0.4829, 0, 0.115]], "relaxed_in": "r²SCAN", "starting_structure": "a calculated one from the Alexandria database"}, "ground_state": {"method": "r²SCAN", "program": "our DFT code", "energy_above_hull_meV_per_atom": 41, "magnetic_order": "none"}, "run_times": {"this_property": ["Our DFT code, r²SCAN single point with Bader charges (10 atoms, 450 k-points): 18 s on 16 vCPUs (AMD EPYC)."]}}